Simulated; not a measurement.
{"formula": "Sc3Ir2Si4", "space_group": "Pnma", "property": "relaxed structure and formation energy", "method": {"name": "r²SCAN", "program": "dft", "known_error": "On alloys and other crystals with few anions or none in our tests, it missed measured formation enthalpies by 0.05 eV per atom and volumes by 1.5% on average. Its competing phases and elements may have used any of our builds. Put on one zero, their energies agreed within 0.13 meV per atom in nine of ten, but about one magnetic run in fifty ended in another state."}, "notes": ["A learned potential took the relaxation's first steps, and DFT finished it. No distortion of lower symmetry was looked for, except any that an order of spins or orbitals brings, so the crystal may be unstable against one.", "The values with spin–orbit coupling rest on a further run, with no atom moved. All the others leave it out.", "The hull is built from a list of measured and predicted phases of these elements, in the same method. Most of those were relaxed by a learned potential and then loosely by DFT, which in a few left the potential's cell as it was.", "In our tests the cohesive energies of 22 transition metals missed by 0.4 eV per atom on average, and a compound carries its elements' errors in proportion.", "The states at the Fermi level are averaged over about 0.1 eV.", "A label such as Sc1 counts that element's sites, in the structure's order.", "The formation energy is relative to hcp Sc (ferromagnetic in r²SCAN, unlike the real metal; the moments lower that metal by about 40 meV per Sc atom), fcc Ir and diamond Si."], "caution": "Some of these results are doubtful; see the notes after them.", "values": {"formation_energy_eV_per_atom": -1.03, "energy_above_hull_meV_per_atom": 2, "cohesive_energy_eV_per_atom": 6.03, "band_gap_eV": 0.0, "states_at_fermi_level_per_eV_per_atom": 0.38, "unenhanced_sommerfeld_coefficient_mJ_per_K2_per_mol_of_atoms": 0.89, "density_g_per_cm3": 7.14, "volume_Å3_per_atom": 16.32, "magnetic_order": "none", "formation_energy_with_spin_orbit_eV_per_atom": -1.025, "band_gap_with_spin_orbit_eV": 0.0, "states_at_fermi_level_with_spin_orbit_per_eV_per_atom": 0.37, "dimensions_of_bonding": 3, "is_polar": false, "nearest_neighbours_Å": {"Ir–Si": 2.35, "Si–Si": 2.4, "Sc–Si": 2.64}, "neighbours": {"Sc1": "6 Si (2 at 2.73, 2 at 2.80 and 2 at 2.91 Å), 5 Ir (1 at 2.93, 2 at 3.01 and 2 at 3.02 Å) and 3 Sc (1 at 3.25, 1 at 3.26 and 1 at 3.52 Å) [2 more Si at 3.41 to 3.50 Å]", "Sc2": "7 Si at 2.64 to 2.93 Å, 3 Ir (1 at 2.93 and 2 at 3.01 Å) and 5 Sc at 3.25 to 3.57 Å", "Sc3": "8 Si at 2.88 to 3.18 Å, 3 Ir (1 at 3.16 and 2 at 3.23 Å) and 4 Sc (1 at 3.33, 1 at 3.52 and 2 at 3.57 Å)", "Ir1": "4 Si (2 at 2.35, 1 at 2.39 and 1 at 2.40 Å), 6 Sc (2 at 2.93, 2 at 3.02 and 2 at 3.23 Å) and 2 Ir at 2.98 Å", "Ir2": "5 Si at 2.40 to 2.51 Å and 5 Sc (4 at 3.01 and 1 at 3.16 Å)", "Si1": "3 Ir (2 at 2.40 and 1 at 2.41 Å), 2 Si at 2.59 Å and 4 Sc (1 at 2.64, 2 at 2.96 and 1 at 3.18 Å)", "Si2": "3 Ir (2 at 2.35 and 1 at 2.40 Å), 1 Si at 2.44 Å and 5 Sc (2 at 2.86, 1 at 2.89 and 2 at 2.91 Å)", "Si3": "2 Si at 2.40 and 2.44 Å, 1 Ir at 2.42 Å and 6 Sc (2 at 2.80, 2 at 2.91 and 2 at 2.93 Å)", "Si4": "2 Ir at 2.39 and 2.51 Å, 1 Si at 2.40 Å and 6 Sc (2 at 2.73, 2 at 2.84 and 2 at 2.88 Å)"}, "lowest_mixture_of_other_formulas": [{"formula": "Sc5Ir4Si10", "space_group": "P4/mbm", "share_of_atoms": 0.422, "formation_energy_eV_per_atom": -0.898, "structure_is_from": "the Materials Project"}, {"formula": "Sc3IrSi3", "space_group": "Pnma", "share_of_atoms": 0.311, "formation_energy_eV_per_atom": -1.04, "structure_is_from": "the Materials Project"}, {"formula": "ScIrSi", "space_group": "Pnma", "share_of_atoms": 0.267, "formation_energy_eV_per_atom": -1.234, "structure_is_from": "the Materials Project"}], "energy_above_that_mixture_meV_per_atom": 2}, "structure": {"cell": {"a": 11.716, "b": 4.059, "c": 12.357}, "sites": [["Sc", "4c", 0.0189, 0.25, 0.1909], ["Sc", "4c", 0.2434, 0.25, 0.3455], ["Sc", "4c", 0.2956, 0.25, 0.0803], ["Ir", "4c", 0.4097, 0.25, 0.5227], ["Ir", "4c", 0.4451, 0.25, 0.8678], ["Si", "4c", 0.0615, 0.25, 0.4713], ["Si", "4c", 0.1082, 0.25, 0.928], ["Si", "4c", 0.1236, 0.25, 0.7307], ["Si", "4c", 0.3261, 0.25, 0.699]], "relaxed_in": "r²SCAN", "before_relaxation": {"source": "a guess, made by putting other elements into another crystal's structure, and relaxing or resizing it with learned potentials", "space_group": "Pnma", "cell": {"a": 11.62, "b": 4.064, "c": 12.452}, "sites": [["Sc", "4c", 0.0179, 0.25, 0.1876], ["Sc", "4c", 0.2414, 0.25, 0.3466], ["Sc", "4c", 0.301, 0.25, 0.0803], ["Ir", "4c", 0.4093, 0.25, 0.525], ["Ir", "4c", 0.4549, 0.25, 0.8648], ["Si", "4c", 0.057, 0.25, 0.4664], ["Si", "4c", 0.1122, 0.25, 0.9309], ["Si", "4c", 0.1276, 0.25, 0.7364], ["Si", "4c", 0.3287, 0.25, 0.7012]]}}, "notes_on_the_results": {"notes": ["Learned potentials relaxed some other structures of this formula and put them higher, and DFT didn't calculate them, so one may still be lower. The nearest is in space group C2/m, and is estimated to lie about 30 meV per atom higher.", "The relaxed crystal is itself among the listed phases, one built by analogy with a form of Sc₃Ni₂Si₄.", "No lower state came from starting with parallel or opposed spins."]}, "run_times": {"relaxation_and_ground_state": ["The learned potential PET-MAD, first guess at the structure, which DFT may not use (36 atoms): 12 s on 4 vCPUs (AMD EPYC).", "r²SCAN single point, 15 runs: from 15 s (36 atoms, 72 k-points, light settings) to 1.7 min (72 atoms, 36 k-points, spin-polarised, light settings) on 16 vCPUs (Intel Xeon), summing to 11 min.", "r²SCAN relaxation (36 atoms, 84 k-points, 7 steps): 61 s on 16 vCPUs (Intel Xeon).", "r²SCAN single point with band energies (36 atoms, 90 k-points, bands at 94 k-points): 82 s on 16 vCPUs (Intel Xeon).", "r²SCAN single point with density of states (36 atoms, 32 k-points, 256-point k-mesh for the density of states): 48 s on 16 vCPUs (Intel Xeon).", "r²SCAN+SOC single point with density of states (36 atoms, 32 k-points, 256-point k-mesh for the density of states): 2.5 min on 16 vCPUs (Intel Xeon).", "Together these used 4.4 vCPU-hours."]}}